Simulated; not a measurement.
{"formula": "ScCo3B2", "space_group": "P6/mmm", "property": "electric field gradients and quadrupole couplings", "method": {"name": "r²SCAN", "program": "dft", "known_error": "In our tests on 74 crystals, none a known magnet or with a U, 83 quadrupole couplings lay typically 10% from the measured ones, but small ones can be far off, and in four salts with nearly degenerate d orbitals Fe's Mössbauer splittings were mostly 1.6 to 3 times too large."}, "notes": ["The gradients are for atoms at rest. Vzz is the tensor's principal value of largest size. A coupling is the size of eQVzz/h, for the isotope's tabulated quadrupole moment Q (Stone, IAEA, INDC(NDS)-0833, 2021).", "The gradients are those of the magnetic state, whose order, uneven filling of the orbitals or slight distortion can give a site a gradient or an asymmetry that the structure's symmetry forbids. Where it makes a site's atoms differ, the largest is given. An NQR line leaves out the hyperfine field of that order, which would split it.", "The remaining notes are on the crystal's structure and ground state.", "r²SCAN puts the magnetic metals Cr, Fe and Co too low in energy beside many of their compounds, so one that has been made can seem unstable, most of all where that element is among its competing phases.", "r²SCAN can give a metal moments that are too large, or that the real one lacks, and can choose the wrong order."], "caution": "Some of these results are doubtful; see the notes after them.", "values": {"sites": {"Sc": {"Vzz_1e21_V_per_m2": 2.43, "asymmetry": 0.0, "isotope": "45Sc", "quadrupole_coupling_size_MHz": 12.9, "highest_NQR_line_MHz": 2.77}, "Co": {"Vzz_1e21_V_per_m2": 4.32, "asymmetry": 0.39, "isotope": "59Co", "quadrupole_coupling_size_MHz": 43.9, "highest_NQR_line_MHz": 9.26}, "B": {"Vzz_1e21_V_per_m2": -0.35, "asymmetry": 0.1, "Vzz_axis": "along c", "isotope": "11B", "quadrupole_coupling_size_MHz": 0.347, "highest_NQR_line_MHz": 0.174}}}, "structure": {"cell": {"a": 4.917, "c": 2.892}, "sites": [["Sc", "1a", 0, 0, 0], ["Co", "3g", 0.5, 0, 0.5], ["B", "2c", "1/3", "2/3", 0]], "relaxed_in": "r²SCAN", "starting_structure": "a measured one from the Crystallography Open Database"}, "ground_state": {"method": "r²SCAN", "program": "dft", "energy_above_hull_meV_per_atom": 7, "magnetic_order": "antiferromagnetic"}, "notes_on_the_results": {"notes": ["By Löwdin's projections, B's p orbital along the axis of Vzz holds 0.94 electrons, and the two across it 0.94 each on average. These counts move charge from anions to cations, so they compare only between sites with like neighbours, and to about 0.03 electron. So small an imbalance says little about the gradient.", "At Sc and Co, a coarser mesh of k-points may change the gradient by up to a quarter, or by 0.04 × 10²¹ V/m² where it is small."]}, "run_times": {"this_property": ["r²SCAN single point with electric field gradients, 2 runs (12 atoms, spin-polarised): 15 s (672 k-points) and 39 s (1,600 k-points) on 16 vCPUs (AMD EPYC).", "r²SCAN single point (12 atoms, 850 k-points, spin-polarised): 21 s on 16 vCPUs (AMD EPYC).", "Together these used 20 vCPU-minutes."]}}